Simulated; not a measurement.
{"formula": "Mn5Si3O12", "space_group": "I4_1/a", "property": "relaxed structure and ground state", "method": {"name": "revPBE+D3", "program": "dft", "in_general": "The crystal is relaxed with density functional theory in a plane-wave PAW code, using revPBE+D3, with spin. That is revPBE, a GGA functional, with the D3(BJ) correction for dispersion forces. DFT starts from a learned potential's guess (PET-MAD or PET-OMat) where that lies near the starting structure, and from the starting structure too where the guess goes far. A few collinear magnetic orders are tried wherever a moment survives, and the relaxation keeps the starting symmetry unless such an order lowers it. All this is at 0 K, for perfectly ordered crystals, without zero-point energy, spin–orbit coupling or a Hubbard U."}, "caution": "Some of these results are doubtful; see the notes after them.", "structure": {"origin_choice": 2, "cell": {"a": 11.796, "c": 11.914}, "sites": [["Mn", "8c", 0, 0, 0], ["Mn", "8d", 0, 0, 0.5], ["Mn", "8e", 0, 0.25, 0.3727], ["Mn", "16f", 0.1264, 0.0007, 0.7511], ["Si", "4a", 0, 0.25, 0.125], ["Si", "4b", 0, 0.25, 0.625], ["Si", "16f", 0.1242, 0.4956, 0.7605], ["O", "16f", 0.034, 0.0517, 0.3287], ["O", "16f", 0.0354, 0.4404, 0.8541], ["O", "16f", 0.0473, 0.1519, 0.0386], ["O", "16f", 0.0537, 0.3435, 0.535], ["O", "16f", 0.1481, 0.0411, 0.5455], ["O", "16f", 0.168, 0.4688, 0.0646]], "relaxed_in": "revPBE+D3", "starting_structure": "a measured one from the Crystallography Open Database", "before_relaxation": {"space_group": "Ia-3d", "cell": {"a": 11.801}, "sites": [["Mn", "16a", 0, 0, 0], ["Mn", "24c", 0.125, 0, 0.25], ["Si", "24d", 0.375, 0, 0.25], ["O", "96h", 0.0362, 0.0516, 0.6569]]}}, "values": {"volume_Å3_per_atom": 10.36, "density_g_per_cm3": 4.41, "formation_energy_eV_per_atom": -2.04, "band_gap_eV": 0.68, "least_direct_gap_eV": 0.69, "magnetic_order": "antiferromagnetic", "net_spin_moment_μB_per_formula_unit": 0.0, "largest_atomic_spin_moment_μB": 4.29}, "measured": ["Measured at 298 K, in space group Ia-3d: a = 11.801 Å (Arlt et al., Physics and Chemistry of Minerals, 1998; COD 9006585). That crystal was made under high pressure. The relaxed volume is 0.9% larger. The relaxed crystal is less symmetric than the measured one: its cell's shape differs by strains of up to 0.7%, and its atoms are displaced by up to 0.21 Å."], "notes_on_the_results": {"notes": ["Relaxed Mn₅Si₃O₁₂: space group I4_1/a, 80 atoms in the primitive cell, 10.36 Å³ per atom, 4.41 g/cm³", "The crystal began in space group Ia-3d with 80 atoms in the primitive cell, and lost some of that symmetry.", "Neighbours: Mn1 and Mn2 have 6 O at 1.89 to 2.17 Å [MnO₆ octahedron, uneven bonds, angles 86 to 94°]. Mn3 and Mn4 have 8 O at 2.21 to 2.51 Å. Si1, Si2 and Si3 have 4 O at 1.64 to 1.66 Å [SiO₄ tetrahedron, angles 100 to 116°]. O1 and O6 have 1 Si at 1.64 Å and 3 Mn at 2.16 to 2.43 Å. O2, O3, O4 and O5 have 1 Si at 1.65 to 1.66 Å and 3 Mn (1 at 1.89 to 2.00 and 2 at 2.30 to 2.51 Å). The shortest Mn–Si distance is 2.95 Å, Mn–Mn 3.28 Å and Si–Si 3.61 Å.", "Formation energy: −2.040 eV per atom, from antiferromagnetic γ-Mn (space group I4/mmm, not its usual form), Si (space group Fd-3m) and O₂ molecules.", "D3's coefficients for Mn aren't steady in this crystal. As its lengths go from 85% to 102%, their change moves D3's energy by 144 meV per atom, by the program s-dftd3. In our tests of HSE06+D3, crystals in which it moved by over 8 meV per atom typically came out 2% larger in volume than in r²SCAN+rVV10, and others 3% smaller. So this cell and its energy may be false.", "Magnetism: undecided, since the states that were compared may fill their orbitals differently. The results here are for the one that ends lowest, which is antiferromagnetic, with no net moment. Spins are opposed in all of the Mn2–Mn4 pairs at 3.28 Å and in all of the Mn1–Mn3 pairs at 3.29 Å. The moments within atomic spheres, whose radii are about 0.4 of each atom's shortest bond and so grow with it, are Mn2 ±3.17, Mn1 ±3.18, Mn4 ±4.21, Mn3 ±4.29, O6 ±0.06, O2 ±0.03, O1 ±0.05 μB.", "This is the lowest state found from 87 collinear starts. On the structure to which parallel spins first relaxed, rougher runs with fewer k-points give the states these energies in meV per Mn, by the share of Mn–Mn pairs that are opposed: 2/3 at 3.31 Å, half at 5.12 Å and 1/3 at 5.53 Å, −15.4; this order (2/3 at 3.31 Å, half at 5.12 Å and 2/3 at 5.53 Å), −15.1; 2/3 at 3.31 Å, none at 5.12 Å and 1/3 at 5.53 Å, −14.8; 2/3 at 3.31 Å, none at 5.12 Å and 2/3 at 5.53 Å, −14.5; all at 3.31 Å, none at 5.12 Å and none at 5.53 Å, −9.5; parallel, 0. With each relaxed and with the full k-points, this state lies 40 meV per Mn below parallel spins. The order that is lowest in the list ends 23 meV per Mn above this one. The list leaves out further states, from −14.3 up.", "This order ends lower than in the list, after a relaxation that shifts atoms by up to 0.19 Å.", "The starting symmetry leaves electrons in a partly filled degenerate level, which this order's lower symmetry splits. Parallel spins weren't found with it split alike, so the difference between the two isn't a coupling of spins alone, and isn't counted as one.", "Band gap (revPBE+D3): 0.68 eV, indirect, from a point near k = (0.37, 0.13, 0.06) to the zone-boundary point k = (0, 0, 1). The least direct gap is 0.69 eV, at Γ. Here k is in the reciprocal axes of the conventional cell."], "on_the_method": {"caveats": ["D3's coefficients for Mn aren't steady in this crystal. As its lengths go from 85% to 102%, their change moves D3's energy by 144 meV per atom, by the program s-dftd3. In our tests of HSE06+D3, crystals in which it moved by over 8 meV per atom typically came out 2% larger in volume than in r²SCAN+rVV10, and others 3% smaller. So this cell and its energy may be false.", "D3's coefficients change steeply with this crystal's size, which may have given it a false cell, energy, modulus or magnetic order."]}}, "run_times": {"this_calculation": ["The learned potential PET-OMat, first guess at the structure, which DFT may not use (80 atoms): 8 s on 4 vCPUs (Intel Xeon).", "revPBE+D3 single point, 98 runs (spin-polarised): from 11 s to 3.5 min (both of those: 80 atoms, 3×3×3 k-mesh, light settings) on 16 vCPUs, summing to 81 min.", "revPBE+D3 relaxation, 7 runs (80 atoms, spin-polarised): from 49 s (4×4×4 k-mesh, 6 steps) to 6.6 min (4×4×4 k-mesh, 13 steps) on 16 vCPUs (AMD EPYC), summing to 27 min.", "revPBE+D3 single point with band energies, 2 runs (80 atoms, 4×4×4 k-mesh, spin-polarised): 4.6 min (bands at 76 k-points) and 8.3 min (bands at 40 k-points) on 16 vCPUs.", "s-dftd3, D3 dispersion energies at several volumes (80 atoms): 1 s on 4 vCPUs (AMD EPYC).", "Together these used 32 vCPU-hours."]}}